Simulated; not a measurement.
{"formula": "CaRhIn", "space_group": "Pnma", "property": "orbital make-up of the electronic states", "method": {"name": "r²SCAN, with Löwdin's projections of the states", "program": "our DFT code", "known_error": "In our tests on 61 crystals, our DFT code and VASP agreed within 0.05 eV on a centre and 1 point on a share nine times in ten, but another choice of orbitals often changes a share by 10 to 60% of itself, and typically moves a centre by 0.1 eV, or by 0.3 for an early metal's d and 0.7 for a metal's p."}, "notes": ["Our DFT code projects the states on free atoms' orbitals, made orthogonal by Löwdin's method, and our own script averages over energy, so counts and shares are approximate.", "A shell's centre is the mean energy of the middle 80% of its filled states, over all its element's atoms, and its marks are the means around their 10% and 90% points. Its count includes its share of the bonds, so a formally empty shell has one too.", "Energies are from the Fermi level, and states are counted down to −12 eV, or −17 for In 5s and In 5p. A shell may have gaps between its marks, so its centre is a mean and needn't be a level. Weight in a distant band can pull a mark far out, and the centre too.", "Densities of states are of both spins, and are converged to about 5%, except beside narrow peaks and in dips. Those at the Fermi level are averaged over about 0.1 eV, so beside a steep edge they take in its tail.", "The rest of the states lies in shells that aren't named, such as most elements' outer s, or in no orbital, as between the atoms. Most metals' empty p shells aren't projected on, so their neighbours' counts and shares take in part of that weight.", "The empty d shell of Ca is projected on for the shares, and not for the counts.", "The d shell of Ca is wide enough to take in part of the neighbours' states, so its weight at the Fermi level can be too high.", "These states are calculated without spin–orbit coupling, which would split In 5p.", "The remaining notes are on the crystal's structure and ground state.", "A crystal with this formula and space group has been made, but this one began from another, predicted structure, and needn't have the same arrangement of atoms."], "caution": "The crystal's structure or ground state is in some doubt; see the notes after the results.", "values": {"filled_shells": {"Rh 4d": {"electrons_per_atom": 8.7, "centre_eV": -1.9, "lower_mark_eV": -3.0, "upper_mark_eV": -1.1}, "In 5s": {"electrons_per_atom": 1.3, "centre_eV": -5.82, "lower_mark_eV": -7.5, "upper_mark_eV": -2.1}, "In 5p": {"electrons_per_atom": 2.3, "centre_eV": -2.56, "lower_mark_eV": -4.9, "upper_mark_eV": -0.6}}, "states_at_the_fermi_level_per_eV_per_atom": 0.51, "mean_states_per_eV_per_atom_in_ranges_from_the_fermi_level": {"−1.5 to 0 eV": 0.7, "−0.3 to 0 eV": 0.43, "0 to 0.3 eV": 0.56, "0 to 1.5 eV": 0.52}, "shares_at_the_fermi_level_percent": {"In 5p": 35, "Rh 4d": 32, "Ca 3d": 17, "In 5s": 4, "the rest": 11}, "states_at_the_fermi_level_per_eV_per_atom_of_its_element": {"Ca 3d": 0.26, "Rh 4d": 0.49, "In 5s": 0.065, "In 5p": 0.54}}, "structure": {"cell": {"a": 7.304, "b": 4.339, "c": 8.254}, "sites": [["Ca", "4c", 0.0246, 0.25, 0.1766], ["Rh", "4c", 0.2786, 0.25, 0.8773], ["In", "4c", 0.1507, 0.25, 0.5669]], "relaxed_in": "r²SCAN", "starting_structure": "a calculated one from the Open Quantum Materials Database"}, "ground_state": {"method": "r²SCAN", "program": "our DFT code", "energy_above_hull_meV_per_atom": 0, "magnetic_order": "none"}, "notes_on_the_results": {"notes": ["Within 1.5 eV of the Fermi level the density of states, per eV and atom and averaged over about 0.1 eV, is highest (2.44) at the lower end of that range. Within 1.5 eV of the Fermi level it is lowest (0.35) at −0.35 eV.", "The remaining notes are on the crystal's structure and ground state.", "The crystal's relaxation moved far from the starting structure."]}, "run_times": {"this_property": ["Our DFT code, r²SCAN single point with density of states, 2 runs (12 atoms, 200 k-points, 1,080-point k-mesh for the density of states): 32 to 34 s each on 16 vCPUs (AMD EPYC).", "Of these, the runs added for the analysis of the shells (methods run: r²SCAN) used 9.1 vCPU-minutes.", "Of these, the runs added for the analysis of the Fermi level (methods run: r²SCAN) used 8.5 vCPU-minutes.", "A calculation may also rest on runs that weren't added for it."]}}